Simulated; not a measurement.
{"formula": "La2Pt5B", "space_group": "I4mm", "property": "optical response and colour of a metal", "method": {"name": "r²SCAN", "program": "dft", "known_error": "In our tests on 21 metals, its reflectance near 633 nm missed the measured one by 4 percentage points in the median, but by 19 to 28 in copper, TiN and AuAl₂, and in an earlier test by 38 in VN."}, "notes": ["The spectrum is that of independent particles, without local fields or spin–orbit coupling. The free electrons' damping isn't calculated, but taken as 0.1 eV. The transitions between bands are smeared by 0.1 eV, and their lifetimes, which would smooth peaks and dips, are left out.", "A reflectance is a flat surface's at normal incidence, and the colour is that of its mirror reflection in daylight. They and ε are means over polarisations. The film is free-standing and has that mean ε, and the sunlight is AM1.5G. The sphere is far smaller than the wavelength, and a value for a range is a mean over photon energy.", "r²SCAN misplaces the f levels of La, so the transitions from or to them are unreliable.", "The lowest plasmon is taken as the first energy at which ε₁ rises through zero with an ε₂ under 2, or under 5 if that zero is sharp. The strongest peak of energy loss can lie far higher. Over 8 eV ε₁ often grazes zero, so the plasmon can be many eV wide, and another zero could have counted. Its energy hasn't been tested against measurement."], "values": {"unscreened_plasma_energy_of_free_electrons_eV": 4.18, "least_unscreened_plasma_energy_over_polarisations_eV": 2.47, "polarisation_of_plasmon_and_onset": "across c", "lowest_plasmon_eV": 11.93, "interband_onset_eV": null, "reflectance_percent": {"450 nm": 43, "550 nm": 54, "633 nm": 54, "650 nm": 54}, "permittivity_at_633_nm": {"ε1": 0.73, "ε2": 21}, "interband_ε2": {"0.5 eV": 27, "0.75 eV": 33, "1 eV": 28, "1.25 eV": 25, "1.5 eV": 26, "2 eV": 20, "3 eV": 13, "5 eV": 10}, "colour_CIELAB": {"L*": 78, "a*": -2, "b*": 9, "C*": 9}, "sunlight_absorbed_by_an_opaque_piece_percent": 45, "daylight_through_a_10_nm_film_percent": 24, "width_of_hyperbolic_range_eV": 0.15, "absorption_of_a_small_sphere_in_water_um2_per_um3": {"400 to 700 nm": 16, "700 to 1350 nm": 5.3}, "mean_interband_ε2_from_800_to_2500_nm": 28}, "structure": {"cell": {"a": 5.765, "c": 9.504}, "sites": [["La", "4b", 0, 0.5, 0], ["Pt", "2a", 0, 0, 0.0534], ["Pt", "8c", 0.2492, 0.2492, 0.2537], ["B", "2a", 0, 0, 0.8282]], "relaxed_in": "r²SCAN", "starting_structure": "a calculated one from the Alexandria database"}, "ground_state": {"method": "r²SCAN", "program": "dft", "energy_above_hull_meV_per_atom": 72, "magnetic_order": "none"}, "notes_on_the_results": {"notes": ["The free electrons' plasma energy is 4.18 eV (4.8 across c and 2.5 along c). The plasmon is given for light polarised across c, where the crystal conducts best. That polarisation's ε₁ first rises through zero at 1.18 eV, but with an ε₂ of 23 that is too damped to count as a plasmon. The lowest zero that is sharp, or has little loss, is the plasmon at 11.93 eV.", "Up to 8 eV, the mean ε₂ of the transitions between bands has a local peak of 36 at 0.7 eV. For light polarised across c, the ε₂ of the transitions between bands is already over 1 at 0.3 eV, the lowest energy that is looked at, so no onset is given. A clear window, in which it stays under 1 just above the plasmon, is looked for only where the plasmon lies under 5 eV.", "At 633 nm, by axis, ε is 2.6 + 21i across c and −3.0 + 21i along c. Depending on the polarisation, it reflects 52% across c and 57% along c, a contrast of 5 points.", "The absorption of a small sphere of it in water has no strong, clear peak between 0.5 and 5 eV, but rises to 51 μm² per μm³ by 5 eV. The sphere's plasmon needs ε₁ near −3.5 and a small ε₂.", "From 0.39 eV to 0.54 eV the crystal is hyperbolic: ε₁ is negative for one polarisation and positive for another, and in both larger in size than ε₂. The loss matters least at 0.44 eV, where ε is −79 + 56i across c and 31 + 21i along c. Its lower end is set by the positive ε₁, and just beyond it ε is 19 + 21i along c. Its upper end is set by the negative ε₁, and just beyond it ε is −43 + 43i across c."]}, "run_times": {"this_property": ["r²SCAN single point with independent-particle optics (8 atoms, 432 k-points, 154 bands, k·p interpolation between the k-points): 4.0 min on 4 vCPUs (Intel Xeon)."]}}